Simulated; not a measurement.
{"formula": "BaRh2P2", "space_group": "I4/mmm", "property": "plasma frequency and Fermi velocity", "method": {"name": "r²SCAN", "program": "The DFT code and BoltzTraP2 26.3.1", "known_error": "In our tests on 28 metals, its plasma frequencies missed the measured ones by 13% in the median and were mostly too high, most of all in the magnets Fe and FeSn, at 1.7 and 2.6 times the measured."}, "notes": ["BoltzTraP2 interpolated the bands from 210 irreducible k-points. The sums over the Fermi surface are at 300 K, without spin–orbit coupling. The plasma frequency is Drude's, unscreened. All electrons are taken to have one mean free path λ, which isn't calculated. Correlations that make electrons heavier are left out."], "values": {"plasma_frequency_eV": 4.22, "rms_fermi_velocity_1e5_m_per_s": 4.65, "resistivity_times_mean_free_path_1e-16_ohm_m2": 13.7, "lowest_plasma_frequency_eV": 3.61, "highest_plasma_frequency_eV": 4.5, "resistivity_times_mean_free_path_along_best_axis_1e-16_ohm_m2": 12.2, "resistivity_times_mean_free_path_along_worst_axis_1e-16_ohm_m2": 18.3}, "structure": {"cell": {"a": 3.937, "c": 12.796}, "sites": [["Ba", "2a", 0, 0, 0], ["Rh", "4d", 0, 0.5, 0.25], ["P", "4e", 0, 0, 0.3496]], "relaxed_in": "r²SCAN", "starting_structure": "a calculated one from the Materials Project"}, "ground_state": {"method": "r²SCAN", "program": "dft", "energy_above_hull_meV_per_atom": 0, "magnetic_order": "none"}, "notes_on_the_results": {"notes": ["The plasma frequency is 4.50 eV in the ab plane and 3.61 along c, with a root mean square of 4.22.", "The resistivity times λ is 12.2 × 10⁻¹⁶ Ω m² in the ab plane and 18.3 along c, with a harmonic mean of 13.7."]}, "run_times": {"this_property": ["r²SCAN single point with band energies, 3 runs (5 atoms, 512 k-points): from 7 s (bands at 87 k-points) to 12 s (bands at 320 k-points) on 4 vCPUs (AMD EPYC), summing to 30 s.", "BoltzTraP2, band interpolation and Boltzmann transport, 2 runs (5 atoms, 4 bands): 5 s (87 irreducible k-points) and 5 s (210 irreducible k-points) on 4 vCPUs (Intel Xeon).", "Together these used 2.7 vCPU-minutes."]}}